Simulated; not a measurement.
{"formula": "Mg3RhGa4", "space_group": "C2/m", "property": "relaxed structure and formation energy", "method": {"name": "r²SCAN", "program": "dft", "known_error": "On alloys and other crystals with few anions or none in our tests, it missed measured formation enthalpies by 0.05 eV per atom and volumes by 1.5% on average. Its competing phases and elements may have used any of our builds. Put on one zero, their energies agreed within 0.13 meV per atom in nine of ten, but about one magnetic run in fifty ended in another state."}, "notes": ["A learned potential took the relaxation's first steps, and DFT finished it. No distortion of lower symmetry was looked for, except any that an order of spins or orbitals brings, so the crystal may be unstable against one.", "The hull is built from a list of measured and predicted phases of these elements, in the same method. Most of those were relaxed by a learned potential and then loosely by DFT, which in a few left the potential's cell as it was.", "In our tests the cohesive energies of 22 transition metals missed by 0.4 eV per atom on average, and a compound carries its elements' errors in proportion.", "The states at the Fermi level are averaged over about 0.1 eV.", "A label such as Mg1 counts that element's sites, in the structure's order.", "The formation energy is relative to hcp Mg, fcc Rh and α-Ga.", "Our list of phases has no other structure of this formula, so none was compared."], "values": {"formation_energy_eV_per_atom": -0.269, "energy_above_hull_meV_per_atom": 103, "cohesive_energy_eV_per_atom": 3.01, "band_gap_eV": 0.0, "states_at_fermi_level_per_eV_per_atom": 0.29, "unenhanced_sommerfeld_coefficient_mJ_per_K2_per_mol_of_atoms": 0.68, "density_g_per_cm3": 5.22, "volume_Å3_per_atom": 18.07, "magnetic_order": "none", "dimensions_of_bonding": 3, "is_polar": false, "nearest_neighbours_Å": {"Rh–Ga": 2.51, "Mg–Rh": 2.68, "Mg–Ga": 2.74}, "neighbours": {"Mg1": "8 Ga (2 at 2.99, 4 at 3.04 and 2 at 3.29 Å), 6 Mg (2 at 3.52 and 4 at 3.58 Å) and 4 Rh at 3.57 Å", "Mg2": "1 Rh at 2.68 Å, 7 Ga at 2.74 to 3.14 Å and 5 Mg (2 at 3.14, 1 at 3.52 and 2 at 3.58 Å)", "Rh": "6 Ga (2 at 2.51 and 4 at 2.56 Å) and 2 Mg at 2.68 Å", "Ga1": "2 Rh at 2.56 Å, 4 Ga (1 at 2.69, 2 at 2.72 and 1 at 2.81 Å) and 5 Mg at 2.80 to 3.29 Å", "Ga2": "1 Rh at 2.51 Å, 3 Ga (2 at 2.72 and 1 at 2.81 Å) and 6 Mg at 2.74 to 3.05 Å"}, "lowest_mixture_of_other_formulas": [{"formula": "MgGa", "space_group": "Cmcm", "share_of_atoms": 0.5, "formation_energy_eV_per_atom": -0.173, "structure_is_by_analogy": true}, {"formula": "MgRhGa2", "space_group": "P2_1/c", "share_of_atoms": 0.5, "formation_energy_eV_per_atom": -0.572, "structure_is_by_analogy": true}], "energy_above_that_mixture_meV_per_atom": 103}, "structure": {"cell": {"a": 11.964, "b": 4.343, "c": 5.675, "beta": 101.4}, "sites": [["Mg", "2a", 0, 0, 0], ["Mg", "4i", 0.298, 0, 0.1933], ["Rh", "2d", 0, 0.5, 0.5], ["Ga", "4i", 0.114, 0, 0.5188], ["Ga", "4i", 0.3456, 0, 0.7413]], "relaxed_in": "r²SCAN", "before_relaxation": {"source": "a calculated one from the Alexandria database", "space_group": "C2/m", "cell": {"a": 12.069, "b": 4.453, "c": 5.657, "beta": 102.32}, "sites": [["Mg", "2a", 0, 0, 0], ["Mg", "4i", 0.2939, 0, 0.1947], ["Rh", "2d", 0, 0.5, 0.5], ["Ga", "4i", 0.1144, 0, 0.5215], ["Ga", "4i", 0.3482, 0, 0.7465]]}}, "notes_on_the_results": {"notes": ["No lower state came from starting with parallel or opposed spins."]}, "run_times": {"relaxation_and_ground_state": ["The learned potential PET-MAD, first guess at the structure, which DFT may not use (8 atoms): 13 s on 4 vCPUs (Intel Xeon).", "r²SCAN single point, 7 runs (8 atoms): from 7 s (240 k-points, light settings) to 20 s (72 k-points, spin-polarised) on 4 vCPUs, summing to 77 s.", "r²SCAN single point, 5 runs: from 6 s (16 atoms, 120 k-points, spin-polarised, light settings) to 22 s (16 atoms, 144 k-points, spin-polarised, light settings) on 16 vCPUs, summing to 71 s.", "r²SCAN relaxation, 2 runs (8 atoms): 12 s (288 k-points, 7 steps) and 19 s (720 k-points, 5 steps) on 16 vCPUs.", "r²SCAN single point with band energies (8 atoms, 360 k-points, bands at 418 k-points): 13 s on 16 vCPUs (Intel Xeon).", "Together these used 37 vCPU-minutes."]}}